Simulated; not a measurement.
{"formula": "HgSnS", "space_group": "P2_1/m", "property": "Seebeck coefficient against doping and temperature", "of": {"carriers": "electrons"}, "method": {"name": "Boltzmann equation at a constant relaxation time, on r²SCAN's bands with spin–orbit coupling and without rVV10", "program": "The DFT code and BoltzTraP2 26.3.1", "known_error": "In our tests on six undoped semimetals at 300 K, it had the wrong sign in four, and missed the measured coefficients by 9 to 177 μV/K. In later tests with the DFT code on ScAs and WSi₂, whose bands overlap by over 1 eV, it had the right signs, and missed their small coefficients by up to 7 μV/K. Our only test on a doped crystal whose bands overlap by over 0.1 eV in r²SCAN was Cu₃SbSe₄, which is really a semiconductor, and there it missed measured coefficients by up to 340 μV/K."}, "notes": ["BoltzTraP2 interpolated the bands from 594 k-points that symmetry leaves distinct, and misses further points near the edges by about 9 meV.", "Each mass is that of one parabolic band with as many electrons and the same conductivity or Seebeck coefficient. Those are of the electrons alone, and count the undoped crystal's own among them.", "The values without an axis are for grains of all orientations side by side. In so low a symmetry the axes are the conductivity's principal ones, which are found anew at each doping and temperature.", "While one sign of carrier conducts, the coefficient depends on how the relaxation time changes with energy, and not on its length. The second set of values has scattering in proportion to the density of states, which in doped crystals missed measurements by more, nearly always falling short, and sometimes had the wrong sign. Among undoped semimetals it had the measured sign in CoSi, NbP, NbAs, TaAs and ScAs, but on r²SCAN's bands not in Fe₂VAl.", "Doping only moves the Fermi level in the static crystal's bands, which is crude at 10²¹ per cm³. Phonon drag and polarons are left out, and whether the crystal can be so doped or so heated isn't calculated."], "caution": "Some of these results are doubtful; see the notes after them.", "values": {"net_doping_per_cm3": [1e+18, 1e+19, 1e+20, 1e+21], "seebeck_coefficient_microvolt_per_K": {"300 K": [49, 45, -17, -38], "600 K": [48, 43, -18, -71], "900 K": [27, 23, -22, -97]}, "seebeck_coefficient_with_scattering_by_density_of_states_microvolt_per_K": {"300 K": [23, 17, -33, -18], "600 K": [26, 23, -6, -28], "900 K": [24, 22, 8, -31]}, "seebeck_coefficient_by_axis_microvolt_per_K": {"best conducting": {"300 K": [87, 85, 11, -40], "600 K": [98, 95, 36, -75], "900 K": [79, 76, 35, -99]}, "second": {"300 K": [-21, -23, -45, -34], "600 K": [-57, -61, -90, -65], "900 K": [-83, -86, -113, -90]}, "third": {"300 K": [-41, -44, -40, -40], "600 K": [-62, -65, -74, -78], "900 K": [-68, -71, -92, -108]}}, "conductivity_over_relaxation_time_1e18_per_ohm_m_s": {"300 K": [14, 13, 12, 86], "600 K": [19, 19, 18, 83], "900 K": [26, 26, 25, 81]}, "conductivity_over_relaxation_time_by_axis_1e18_per_ohm_m_s": {"best conducting": {"300 K": [28, 26, 18, 120], "600 K": [39, 37, 29, 120], "900 K": [52, 51, 45, 120]}, "second": {"300 K": [10, 10, 13, 99], "600 K": [13, 13, 16, 95], "900 K": [18, 18, 22, 90]}, "third": {"300 K": [3.8, 4.0, 5.6, 36], "600 K": [5.4, 5.5, 7.0, 36], "900 K": [7.9, 8.0, 9.4, 36]}}, "undoped_seebeck_coefficient_microvolt_per_K": {"300 K": 49, "600 K": 48, "900 K": 27}, "undoped_seebeck_coefficient_with_scattering_by_density_of_states_microvolt_per_K": {"300 K": 23, "600 K": 26, "900 K": 24}, "undoped_seebeck_coefficient_by_axis_microvolt_per_K": {"best conducting": {"300 K": 87, "600 K": 98, "900 K": 79}, "second": {"300 K": -21, "600 K": -56, "900 K": -83}, "third": {"300 K": -41, "600 K": -62, "900 K": -68}}, "undoped_conductivity_over_relaxation_time_1e18_per_ohm_m_s": {"300 K": 14, "600 K": 19, "900 K": 26}, "undoped_conductivity_over_relaxation_time_by_axis_1e18_per_ohm_m_s": {"best conducting": {"300 K": 28, "600 K": 39, "900 K": 52}, "second": {"300 K": 10, "600 K": 13, "900 K": 18}, "third": {"300 K": 3.8, "600 K": 5.4, "900 K": 7.9}}, "undoped_carriers_of_each_sign_per_cm3": {"300 K": 5.6e+19, "600 K": 8e+19, "900 K": 1.2e+20}, "fermi_level_above_the_conduction_band_bottom_eV": {"300 K": [0.1, 0.11, 0.16, 0.45], "600 K": [0.11, 0.11, 0.16, 0.44], "900 K": [0.11, 0.12, 0.16, 0.42]}, "conductivity_mass_in_electron_masses": {"300 K": [0.3, 0.3, 0.32, 0.33], "600 K": [0.31, 0.31, 0.32, 0.34], "900 K": [0.32, 0.32, 0.33, 0.35]}, "seebeck_mass_in_electron_masses": {"300 K": [0.5, 0.5, 0.55, 1.3], "600 K": [0.62, 0.63, 0.7, 1.2], "900 K": [0.81, 0.82, 0.87, 1.2]}, "highest_power_factor_over_relaxation_time_1e10_W_per_m_K2_s": {"300 K": 14, "600 K": 44, "900 K": 76}, "doping_at_that_power_factor_per_cm3": {"300 K": 6e+20, "600 K": 8e+20, "900 K": 1e+21}, "seebeck_coefficient_at_that_power_factor_microvolt_per_K": {"300 K": -51, "600 K": -80, "900 K": -97}, "with_a_coefficient_of_at_least_100_microvolt_per_K": {"highest_power_factor_over_relaxation_time_1e10_W_per_m_K2_s": {"900 K": 75}, "doping_at_that_power_factor_per_cm3": {"900 K": 9e+20}, "seebeck_coefficient_at_that_power_factor_microvolt_per_K": {"900 K": -101}}, "overlap_of_these_bands_eV": 0.16}, "structure": {"cell": {"a": 6.29, "b": 3.923, "c": 7.184, "beta": 112.18}, "sites": [["Hg", "2e", 0.072, 0.25, 0.3725], ["Sn", "2e", 0.2454, 0.25, 0.005], ["S", "2e", 0.5005, 0.25, 0.7837]], "relaxed_in": "r²SCAN+rVV10", "starting_structure": "a calculated one from the Alexandria database"}, "ground_state": {"method": "r²SCAN+rVV10", "program": "dft", "energy_above_hull_meV_per_atom": 92, "magnetic_order": "none"}, "notes_on_the_results": {"notes": ["The undoped crystal's own electrons and holes change the coefficient by 10 μV/K or more up to 10²⁰ per cm³ at 300 K, up to 10²⁰ at 600 K and up to 10²⁰ at 900 K, and the second set's often at heavier doping and lower temperature too. Those values, of which some even have their sign reversed, hang on the overlap, and on giving electrons and holes the same relaxation time. r²SCAN can close a real gap. HSE06 gives these bands no gap.", "The bands have an overlap of 0.16 eV, against an overlap of 0.07 eV without spin–orbit coupling. A narrow gap or an overlap can change much with the method, and these results with it.", "Within 0.3 eV of their bottom, the conduction bands have minima at a point near k = (0, 0.45, 0) (2 valleys) and at a point near k = (0.3, 0.46, 0.18) (2 valleys, 0.28 eV higher). Here k is in the reciprocal axes of the conventional cell. Valleys with a barrier of under 15 meV between them count as one.", "If the real crystal has a gap, even HSE06 may leave it too narrow or closed, since the structure was relaxed without one, which can move the bonds that set it.", "The undoped values hang on the overlap, and the coefficient above all on the assumption that electrons and holes have the same relaxation time.", "The highest power factor is sought among the dopings of 10¹⁷ to 10²¹ per cm³ that give the coefficient the carriers' own sign, and leave the Fermi level within 0.5 eV of the overlap. At 900 K it is still rising at one of those limits. At 300, 600 and 900 K its coefficient is under 100 μV/K in size, so the carriers' own conduction of heat would leave a poor thermoelectric.", "The remaining notes are on the crystal's structure and ground state.", "The ground state's bands, in r²SCAN+rVV10, touch or overlap only slightly, and that functional can close a real gap."]}, "run_times": {"this_property": ["r²SCAN single point, 2 runs (6 atoms): 5 s (54 k-points) and 10 s (240 k-points) on 4 vCPUs (AMD EPYC).", "r²SCAN single point with band energies, 2 runs (6 atoms, 140 k-points): 8 s (bands at 219 k-points) and 14 s (bands at 1,307 k-points) on 16 vCPUs (AMD EPYC).", "r²SCAN single point with band energies, 2 runs (6 atoms, 140 k-points): 9 s (bands at 31 k-points) and 10 s (bands at 15 k-points) on 4 vCPUs (AMD EPYC).", "r²SCAN+SOC single point with band energies, 3 runs (6 atoms, 120 k-points): from 12 s (bands at 72 k-points) to 32 s (bands at 301 k-points) on 16 vCPUs (AMD EPYC), summing to 71 s.", "BoltzTraP2, band interpolation and Boltzmann transport (6 atoms, 4 bands, 594 irreducible k-points): 6 s on 4 vCPUs (AMD EPYC).", "BoltzTraP2, band interpolation and search for valleys (6 atoms, 4 bands, 594 irreducible k-points): 5 s on 4 vCPUs (AMD EPYC).", "Together these used 28 vCPU-minutes."]}}